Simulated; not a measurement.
{"compound": "V(C11H16N)2", "formula": "C22H32N2V", "g_per_mol": 375.5, "ligands_with_charges_guessed_from_their_bond_lengths": {"C11H16N": "CN1CCC(c2ccc[cH-]2)CC1, bound by 5 C"}, "crystal": "The start is a measured structure (at 190 K, Bradley et al., 2002, doi:10.1021/om020170f; COD 4076869). As it's used here, it's in P-1 and is made of molecules, with 2 C22H32N2V in a primitive cell.", "method": "Plane-wave PAW DFT in VASP 6.6.1, at 520 eV, without spin–orbit coupling. rev-vdW-DF2 relaxed the crystal, with its cell and in its starting symmetry unless a mode at Γ proved clearly unstable, and the free molecule. r²SCAN-D4, r²SCAN+rVV10 and, in all but the dearest crystals, PBE0-D4 are single points on those structures. The compound is taken to stay this crystal and to evaporate whole: melting, other crystal forms, the loss of a ligand and decomposition weren't calculated, so a value doesn't show that it can be sublimed. Each molecule is in a cube that keeps it over 9 Å from its images, with a dipole correction. The crystal's k-mesh is 2×2×2 for its energies, in a primitive cell of 7.2×10.3×13.7 Å, and repeats over at least 10.5 Å for its relaxation. PBE0's exact exchange is cut off at 7 Å in both phases. No larger or smaller molecule was tried in the vapour. Its vibrations weren't calculated, so it has no vapour pressure, and the crystal's stability is untested.", "known_errors": ["In a check against measurements, rev-vdW-DF2 met our marks for enthalpies and temperatures, but missed our mark for changes between like compounds. They're mostly halides, carbonyls, cyclopentadienyls and β-diketonates, with no amide or alkoxide. Some vibrations, single points and gases' shapes were redone after its first scores.", "On 69 measured crystals the enthalpy's mean error was 13% in rev-vdW-DF2, 13% in r²SCAN-D4, 19% in r²SCAN+rVV10 and 11% in PBE0-D4, with biases of +8%, +3%, +17% and +3%. Part of that is the measurements', as two of one compound differ by 13% on average, in the 39 that have several. In rev-vdW-DF2 the change between 92 like pairs was off by 14 kJ/mol (81% of its mean size), with the right sign in 40 of the 53 changes of 10 kJ/mol or more.", "On 29, the kelvins at which a measured pressure is reached were off by 8%, 12%, 8% and 12%, in that order of methods, and the pressures by a mean 1.0, 1.6, 1.0 and 1.7 powers of ten. For the 16 metal-organics, hypothetical packings included, log10 of the calculated pressure over the measured one averaged +1.2, +1.9, +0.1 and +2.4, and 9 M(acac)3's entropies of sublimation were 12 to 20% too high, which r²SCAN+rVV10's high enthalpies offset.", "Hypothetical packings were off by 24% in 25 enthalpies and 15% in 6 temperatures, in rev-vdW-DF2. The worst temperature, ZrBr4's, was off by -44%.", "A second DFT program, our DFT code, repeated 44 early crystals' static energies on the same structures. It differed by a mean 1.5% in r²SCAN+rVV10, but was always lower in rev-vdW-DF2: by 4 to 7% for compounds with carbon, and by up to 18% for halides.", "In small crystals, 680 eV (six tested) or finer grids (five) moved the static energies by 0.6% at most. Another 3 Å on the least vacuum and the mesh's least repeat (eleven) moved them by up to 0.3%, or 2% in SbI3. A larger cell for the vibrations moved six crystals' entropies by up to 1.6%, and their lowest optical modes by up to 7%, but in 39 whose first cell had forces of over 0.04 eV/Å it moved the entropy by up to 6%, and in 17 of those a low mode by 10 to 58%. ", "For a random 30 early molecules of over 35 atoms, a longer search of the gas's shapes, from another seed, gained at most 0.6 kJ/mol (0.3% of the static energy). "], "spin": {"net_unpaired_electrons": "3", "about": "The lowest that was found in r²SCAN, for the molecule in its starting shape. It's held in both phases, with the crystal's molecules parallel.", "others_in_kJ_per_mol_above_it": {"1": 65}}, "sublimation": [{"change": "V(C11H16N)2, crystal → V(C11H16N)2, gas", "static_energy_kJ_per_mol": {"rev-vdW-DF2": 155.8, "r²SCAN-D4": 138.9, "r²SCAN+rVV10": 164.5, "PBE0-D4": 130.0, "range": "34.5 kJ/mol, 23% of their mean size"}, "enthalpy_at_298_K_kJ_per_mol_guessed_as_2RT_less": {"rev-vdW-DF2": 150.8, "r²SCAN-D4": 133.9, "r²SCAN+rVV10": 159.5, "PBE0-D4": 125.0, "range": "34.5 kJ/mol, 24% of their mean size"}}], "parts_of_the_first_static_energy_kJ_per_mol": {"parting_the_rigid_molecules_in_rev-vdW-DF2": 164.8, "their_relaxing_in_the_gas_in_rev-vdW-DF2": -9.0, "the_D4_term_of_r²SCAN-D4": 90.4, "the_D4_term_of_PBE0-D4": 145.2}, "in_rev-vdW-DF2": {"mean_bonds_Å": {"measured": {"V–C": 2.301}, "relaxed_crystal": {"V–C": 2.266}, "gas": {"V–C": 2.262}}, "crystal": {"density_g_per_cm3": 1.309, "short_contacts_between_molecules_Å": {"H···H": 1.98, "N···H": 2.57, "C···H": 2.73, "V···C": 4.24}, "space_group": "P-1", "hall_symbol": "-P 1", "cell_Å_and_degrees": [7.192, 10.272, 13.652, 102.143, 98.792, 99.873], "fractional_sites": "V 0.2207 0.3011 0.0577; N 0.8062 0.5979 0.4486; N 0.6247 0.9571 0.6869; C 0.9875 0.6819 0.5096; C 0.4373 0.9228 0.6189; C 0.6541 0.6756 0.4499; C 0.8266 0.5409 0.3441; C 0.6133 0.0403 0.7861; C 0.7737 0.0266 0.6426; C 0.4600 0.5915 0.3879; C 0.6384 0.4487 0.2813; C 0.8054 0.0772 0.8608; C 0.9713 0.0590 0.7126; C 0.4762 0.5281 0.2776; C 0.9659 0.1496 0.8170; C 0.9803 0.3887 0.1143; C 0.0046 0.2789 0.1605; C 0.4366 0.1860 0.9985; C 0.4635 0.3136 0.9713; C 0.1531 0.4910 0.1491; C 0.1928 0.3130 0.2231; C 0.2486 0.1101 0.9474; C 0.2923 0.3160 0.9040; C 0.2849 0.4453 0.2170; C 0.1588 0.1899 0.8880; H 0.9711 0.7178 0.5893; H 0.1008 0.6220 0.5089; H 0.0353 0.7735 0.4804; H 0.3305 0.8648 0.6522; H 0.4439 0.8601 0.5440; H 0.3852 0.0155 0.6063; H 0.6942 0.7675 0.4191; H 0.6438 0.7137 0.5305; H 0.9435 0.4841 0.3472; H 0.8714 0.6246 0.3061; H 0.5653 0.1360 0.7766; H 0.5009 0.9832 0.8168; H 0.7384 0.1240 0.6283; H 0.7756 0.9612 0.5676; H 0.4059 0.5103 0.4245; H 0.3535 0.6573 0.3873; H 0.5996 0.3620 0.3158; H 0.6579 0.4057 0.2033; H 0.7914 0.1431 0.9332; H 0.8428 0.9833 0.8779; H 0.0134 0.9634 0.7230; H 0.0802 0.1110 0.6768; H 0.5184 0.6131 0.2417; H 0.9266 0.2443 0.8020; H 0.8547 0.3932 0.0606; H 0.8982 0.1854 0.1505; H 0.5392 0.1524 0.0500; H 0.5895 0.3967 0.9972; H 0.1818 0.5877 0.1276; H 0.2558 0.2477 0.2666; H 0.1835 0.0093 0.9539; H 0.2656 0.3993 0.8697"}, "gas": {"V(C11H16N)2": {"search": "The learned potential OrbMol-v2 relaxed 32 shaken starts, with any groups turned, and no other isomer tried. DFT relaxed the shape that it has in the crystal's start, and the potential's lowest. The second ended lower, by 5.3 kJ/mol. One ring was then turned halfway to its next atom and it was relaxed again, which gained under 0.3 kJ/mol, if anything.", "ligand_atoms_at_bonding_distance": "V has 10 C", "dipole_D_in_r²SCAN": 0.77, "structure_Å": "V -1.963 1.174 -0.170; N 3.275 0.359 2.927; N 1.578 -3.262 -2.507; C 4.626 -0.141 3.110; C 2.668 -4.223 -2.478; C 2.985 0.611 1.518; C 2.289 -0.541 3.518; C 1.983 -2.015 -3.149; C 1.045 -3.022 -1.170; C 1.600 1.224 1.339; C 0.876 0.025 3.402; C 0.817 -1.037 -3.256; C -0.159 -2.086 -1.214; C 0.522 0.309 1.930; C 0.216 -0.751 -1.866; C -2.711 2.259 1.671; C -3.196 0.921 1.713; C -2.076 2.232 -2.169; C -3.028 1.174 -2.167; C -1.285 2.213 1.720; C -2.068 0.051 1.785; C -0.780 1.653 -2.032; C -2.318 -0.057 -2.032; C -0.877 0.844 1.791; C -0.920 0.231 -1.947; H 5.350 0.580 2.702; H 4.834 -0.273 4.182; H 4.792 -1.122 2.602; H 3.016 -4.423 -3.503; H 2.321 -5.169 -2.038; H 3.540 -3.862 -1.881; H 3.049 -0.339 0.924; H 3.760 1.289 1.123; H 2.554 -0.696 4.577; H 2.324 -1.545 3.022; H 2.818 -1.531 -2.577; H 2.377 -2.254 -4.150; H 1.831 -2.581 -0.502; H 0.761 -3.993 -0.732; H 1.577 2.203 1.849; H 1.405 1.404 0.268; H 0.804 0.964 3.979; H 0.153 -0.687 3.835; H 1.159 -0.098 -3.721; H 0.033 -1.464 -3.906; H -0.963 -2.570 -1.796; H -0.544 -1.920 -0.193; H 0.574 -0.660 1.392; H 1.022 -0.294 -1.254; H -3.318 3.160 1.606; H -4.240 0.616 1.684; H -2.297 3.295 -2.249; H -4.108 1.283 -2.248; H -0.623 3.076 1.701; H -2.102 -1.037 1.829; H 0.164 2.197 -1.997; H -2.770 -1.046 -1.994"}}}, "run_times": ["r²SCAN single point on a molecule, to choose its spin, in VASP, 2 runs (57 atoms): 154 to 179 s each on 16 vCPUs (AMD EPYC).", "rev-vdW-DF2 relaxation of a crystal and its cell in VASP (114 atoms): 3,777 s on 16 vCPUs (AMD EPYC).", "single points on a crystal, up to r²SCAN+rVV10, in VASP (114 atoms): 1,239 s on 16 vCPUs (AMD EPYC).", "single points on a crystal, up to PBE0, in VASP (114 atoms): 9,302 s on 32 vCPUs (AMD EPYC).", "rev-vdW-DF2 single point on a molecule in its crystal's shape, in VASP (57 atoms): 2,845 s on 16 vCPUs (AMD EPYC).", "a search of a molecule's shapes, with the learned potential OrbMol-v2 (57 atoms): 334 s on 8 vCPUs (AMD EPYC).", "rev-vdW-DF2 relaxation of a molecule in VASP, 3 runs (57 atoms): 2,464 to 5,502 s each on 16 vCPUs (AMD EPYC, Intel Xeon).", "single points on a molecule, up to r²SCAN+rVV10, in VASP (57 atoms): 4,963 s on 16 vCPUs (AMD EPYC).", "single points on a molecule, up to PBE0, in VASP (57 atoms): 5,694 s on 16 vCPUs (AMD EPYC)."]}